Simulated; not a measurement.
{"formula": "Sc4FeGa12", "space_group": "Im-3m", "property": "orbital make-up of the electronic states", "method": {"name": "r²SCAN, with Löwdin's projections of the states", "program": "our DFT code", "known_error": "In our tests on 61 crystals, our DFT code and VASP agreed within 0.05 eV on a centre and 1 point on a share nine times in ten, but another choice of orbitals often changes a share by 10 to 60% of itself, and typically moves a centre by 0.1 eV, or by 0.3 for an early metal's d and 0.7 for a metal's p."}, "notes": ["Our DFT code projects the states on free atoms' orbitals, made orthogonal by Löwdin's method, and our own script averages over energy, so counts and shares are approximate.", "A shell's centre is the mean energy of the middle 80% of its filled states, over all its element's atoms, and its marks are the means around their 10% and 90% points. Its count includes its share of the bonds, so a formally empty shell has one too.", "Energies are from the Fermi level, and states are counted down to −12 eV, or −17 for Sc 3d, Ga 4s and Ga 4p. A shell may have gaps between its marks, so its centre is a mean and needn't be a level. Weight in a distant band can pull a mark far out, and the centre too.", "Densities of states are of both spins, and are converged to about 5%, except beside narrow peaks and in dips. Those at the Fermi level are averaged over about 0.1 eV, so beside a steep edge they take in its tail.", "The rest of the states lies in shells that aren't named, such as most elements' outer s, or in no orbital, as between the atoms. Most metals' empty p shells aren't projected on, so their neighbours' counts and shares take in part of that weight.", "The d shell of Sc is wide enough to take in part of the neighbours' states, so its weight in the filled states and at the Fermi level can be too high.", "The remaining notes are on the crystal's structure and ground state.", "r²SCAN puts the magnetic metals Cr, Fe and Co too low in energy beside many of their compounds, so one that has been made can seem unstable, most of all where that element is among its competing phases.", "r²SCAN can give a metal moments that are too large, or that the real one lacks, and can choose the wrong order."], "structure": {"cell": {"a": 8.275}, "sites": [["Sc", "8c", 0.25, 0.25, 0.25], ["Fe", "2a", 0, 0, 0], ["Ga", "12d", 0.25, 0, 0.5], ["Ga", "12e", 0.2866, 0, 0]], "relaxed_in": "r²SCAN", "starting_structure": "a calculated one from the Alexandria database"}, "values": {"filled_shells": {"Sc 3d": {"electrons_per_atom": 2.0, "centre_eV": -2.27, "lower_mark_eV": -6.3, "upper_mark_eV": -0.5}, "Fe 3d": {"electrons_per_atom": 6.9, "centre_eV": -2.59, "lower_mark_eV": -4.1, "upper_mark_eV": -0.9}, "Ga 4s": {"electrons_per_atom": 1.1, "centre_eV": -6.59, "lower_mark_eV": -10.4, "upper_mark_eV": -2.3}, "Ga 4p": {"electrons_per_atom": 2.2, "centre_eV": -3.83, "lower_mark_eV": -8.7, "upper_mark_eV": -1.0}}, "states_at_the_fermi_level_per_eV_per_atom": 0.31, "mean_states_per_eV_per_atom_in_ranges_from_the_fermi_level": {"−1.5 to 0 eV": 0.42, "−0.3 to 0 eV": 0.3, "0 to 0.3 eV": 0.38, "0 to 1.5 eV": 0.4}, "shares_at_the_fermi_level_percent": {"Ga 4p": 35, "Sc 3d": 28, "Fe 3d": 20, "Ga 4s": 12, "the rest": 4}, "states_at_the_fermi_level_per_eV_per_atom_of_its_element": {"Sc 3d": 0.38, "Fe 3d": 1.06, "Ga 4s": 0.055, "Ga 4p": 0.16}}, "ground_state": {"method": "r²SCAN", "program": "our DFT code", "energy_above_hull_meV_per_atom": 15, "magnetic_order": "ferromagnetic"}, "notes_on_the_results": {"notes": ["Within 1.5 eV of the Fermi level the density of states, per eV and atom and averaged over about 0.1 eV, is highest (0.80) at the lower end of that range. Within 1.5 eV of the Fermi level it is lowest (0.26) at +0.45 eV."]}, "run_times": {"this_property": ["Our DFT code, r²SCAN single point with density of states, 2 runs (17 atoms, 11×11×11 k-mesh for the density of states, spin-polarised): 45 s (6×6×6 k-mesh) and 49 s (9×9×9 k-mesh) on 16 vCPUs (AMD EPYC)."]}}